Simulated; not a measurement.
{"formula": "Mg2Pd3Sn", "space_group": "Cmmm", "property": "plasma frequency and Fermi velocity", "method": {"name": "r²SCAN", "program": "The DFT code and BoltzTraP2 26.3.1", "known_error": "In our tests on 28 metals, its plasma frequencies missed the measured ones by 13% in the median and were mostly too high, most of all in the magnets Fe and FeSn, at 1.7 and 2.6 times the measured."}, "notes": ["BoltzTraP2 interpolated the bands from 860 irreducible k-points. The sums over the Fermi surface are at 300 K, without spin–orbit coupling. The plasma frequency is Drude's, unscreened. All electrons are taken to have one mean free path λ, which isn't calculated. Correlations that make electrons heavier are left out."], "structure": {"cell": {"a": 4.453, "b": 13.404, "c": 3.315}, "sites": [["Mg", "4i", 0, 0.3299, 0], ["Pd", "2c", 0.5, 0, 0.5], ["Pd", "4j", 0, 0.1655, 0.5], ["Sn", "2a", 0, 0, 0]], "relaxed_in": "r²SCAN", "starting_structure": "a calculated one from the Alexandria database"}, "values": {"plasma_frequency_eV": 6.45, "rms_fermi_velocity_1e5_m_per_s": 8.75, "resistivity_times_mean_free_path_1e-16_ohm_m2": 10.8, "lowest_plasma_frequency_eV": 6.23, "highest_plasma_frequency_eV": 6.88, "resistivity_times_mean_free_path_along_best_axis_1e-16_ohm_m2": 9.8, "resistivity_times_mean_free_path_along_worst_axis_1e-16_ohm_m2": 11.4}, "ground_state": {"method": "r²SCAN", "program": "dft", "energy_above_hull_meV_per_atom": 34, "magnetic_order": "none"}, "notes_on_the_results": {"notes": ["The plasma frequency is 6.88 eV along c, 6.23 along b and 6.23 along a, with a root mean square of 6.45. On their own k-mesh, these sums have 0.34 states per eV and atom at the Fermi level.", "The resistivity times λ is 9.80 × 10⁻¹⁶ Ω m² along c, 11.2 along a and 11.4 along b, with a harmonic mean of 10.8.", "The remaining notes are on the crystal's structure and ground state.", "The crystal lies 34 meV per atom above another structure of this formula, one from Alexandria in space group P-3m1."]}, "run_times": {"this_property": ["r²SCAN single point with band energies, 3 runs (6 atoms, 432 k-points): from 13 s to 19 s (both of those: bands at 320 k-points) on 4 vCPUs (Intel Xeon), summing to 46 s.", "r²SCAN single point with band energies, 2 runs (6 atoms, 432 k-points): 5 s (bands at 342 k-points) and 8 s (bands at 860 k-points) on 16 vCPUs (AMD EPYC).", "BoltzTraP2, band interpolation and Boltzmann transport, 3 runs (6 atoms, 4 bands): from 11 s (136 irreducible k-points) to 17 s (860 irreducible k-points) on 4 vCPUs (AMD EPYC), summing to 39 s.", "Together these used 9.1 vCPU-minutes."]}}